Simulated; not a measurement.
{"formula": "Cs2PdH4", "space_group": "P4_2/mnm", "property": "lattice thermal conductivity", "of": {"temperature_K": 600}, "method": {"name": "the phonons' Boltzmann equation with three-phonon, four-phonon and isotope scattering, and wave-like tunnelling between branches, on forces from r²SCAN+rVV10", "program": "The DFT code, phono3py 4.13 and FourPhonon 1.3, with our own scripts for the force constants", "known_error": "In our tests near 300 K, some in PBEsol, crystals that were too anharmonic for this method or had imaginary modes came out at 0.3 to 4 times the measured value."}, "notes": ["The crystal is taken as perfectly ordered, and any mixing of its elements on one kind of site, as in a solid solution, would usually lower the conductivity, and greatly if their masses differ widely.", "Wavevectors q are in the reciprocal axes of the conventional cell.", "The remaining notes are on the crystal's structure and ground state.", "The gap in r²SCAN+rVV10 is typically 20 to 30% too narrow, by our tests."], "caution": "Some of these results are doubtful; see the notes after them.", "values": {"conductivity_W_per_m_K": null}, "structure": {"cell": {"a": 6.137, "c": 8.741}, "sites": [["Cs", "4d", 0, 0.5, 0.25], ["Pd", "2a", 0, 0, 0], ["H", "4e", 0, 0, 0.1885], ["H", "4f", 0.19, 0.19, 0]], "relaxed_in": "r²SCAN+rVV10", "starting_structure": "a calculated one from the Materials Project"}, "ground_state": {"method": "r²SCAN+rVV10", "program": "dft", "energy_above_hull_meV_per_atom": 0, "magnetic_order": "none"}, "notes_on_the_results": {"notes": ["The conductivity isn't settled, since in displacements as large as thermal motion's at 600 K the cubic forces are 32.3% of the harmonic ones, and we trust force constants of the lattice at rest only up to 30%. The fitted force constants give no imaginary phonon.", "The calculation gives its phonons a mean width of 30.9% of their frequencies, counting none as over 100%, which is too wide for the method, whose limit is 8%. That width may be the method's error, since the crystal has stiff bonds, with phonons up to 1867 cm⁻¹, and where such bonds swing, as in a molecular ion, this method can overstate four-phonon scattering. Without four-phonon scattering, whose calculated rates are unsure once they are so high, the mean width would be 5.5%. The solution itself came to 1.31 W/(m K), as a mean over directions. That and the figures below may be far off, and count as no values. In our tests, crystals that were too anharmonic mostly came out at 0.4 to 0.9 times their measured conductivities, but CuI at 4 times. The force constants were fitted to the forces in 72 randomly displaced supercells, with Born charges found by perturbation theory with r²SCAN.", "By direction, the solution came to 1.13 W/(m K) in the plane of a and b, and 1.67 along c.", "The heat capacity is 1.40 MJ/(m³ K). In displacements as large as classical thermal motion's, the cubic forces are 32% of the harmonic ones. The strongest bonds set that figure, which says little of a loosely held atom. Over all the modes, most of which carry little heat, the phonons' widths are on average 30.9% of their frequencies, and would be 5.5% without four-phonon scattering. Four-phonon collisions make 27% of the scattering of those that carry the heat.", "Half of the heat is carried by phonons below 27 cm⁻¹, and nine tenths below 57, in a spectrum that reaches 1867 and whose widest gap runs from 814 to 1483. Half is carried by free paths of over 7.3 nm, in modes that hold 1.8% of the heat capacity. Half is carried by phonons that are faster than 1.1 km/s, and half by those that live longer than 5.5 ps. These medians follow whichever modes still carry the heat, so more scattering can raise them.", "By frequency, in steps of 10 cm⁻¹ from zero, the shares of the heat are 14, 23, 20, 20, 8, 8 and 4%, with 4% above 70. By branch, counted from the lowest at each wavevector, the first 6 carry 25, 22, 23, 5, 4 and 2%, and the other 36 together 19%.", "These are the 8 modes with the largest shares of the heat on this mesh of 567 wavevectors, each with its number of equivalent wavevectors, its frequency, speed and lifetime, and their joint share: branch 2 at q = (1/9, 0, 0), ×4, 7 cm⁻¹, 1.2 km/s, 100 ps, 5.3%; branch 1 at q = (1/9, 0, 1/7), ×8, 9 cm⁻¹, 1.1 km/s, 42 ps, 3.0%; branch 3 at q = (0, 0, 1/7), ×2, 12 cm⁻¹, 2.1 km/s, 37 ps, 2.6%; branch 3 at q = (1/9, 0, 0), ×4, 15 cm⁻¹, 2.5 km/s, 12 ps, 2.6%; branch 3 at q = (1/9, 0, 1/7), ×8, 18 cm⁻¹, 2.3 km/s, 8.0 ps, 2.5%; branch 3 at q = (1/9, 1/9, 1/7), ×8, 23 cm⁻¹, 2.2 km/s, 8.2 ps, 2.2%; branch 3 at q = (2/9, 1/9, 1/7), ×16, 34 cm⁻¹, 2.1 km/s, 5.1 ps, 2.1%; branch 2 at q = (1/9, 0, 1/7), ×8, 9 cm⁻¹, 1.2 km/s, 24 ps, 1.9%. The modes nearest Γ also stand for the longer waves that the mesh misses, so their shares, and those of the lowest frequencies, depend on the mesh. The four-phonon rates are sampled at random, so the lifetime and share of a mode that is scattered mostly that way can be far off.", "It would be 22% higher without four-phonon scattering, the same with one isotope of each element, and 1% lower by relaxation times, which treat every collision as resisting the flow. Tunnelling between modes gives 63% of it, or 0.83 W/(m K), which is left out of the shares of the heat above. Our own correction for the longest sound waves, which phono3py's mesh samples poorly, gives 4% of the conductivity. In grains of 100 nm, whose walls scatter every phonon, it is 1.23 W/(m K), or 94% as much. That includes 0.83 W/(m K) of tunnelling, which was calculated again with the walls' scattering added to the modes' widths. Of the heat in those grains, tunnelling aside, half is carried below 30 cm⁻¹ and nine tenths below 59, and the lowest three branches carry 66%. With tunnelling, the conductivity within such a grain is 1.05 W/(m K) along a, 1.05 along b and 1.61 along c. Tunnelling isn't calculated again for the mean values without four-phonon scattering and with one isotope of each element, but is held at 0.83 W/(m K).", "By the fitted force constants, the lowest optical mode at Γ is 35 cm⁻¹, moving the atoms mostly perpendicular to c, with 99% of its kinetic energy on Cs; and the lowest mode of the waves that double the cell, at Z, is 17 cm⁻¹, moving the atoms mostly perpendicular to c, with 77% of its kinetic energy on Cs and 22% on Pd. Under 40 cm⁻¹ the fit can be off by tens of cm⁻¹, and can hide a weak instability. A mode can be low because its atoms are heavy, so these shares needn't show which atom is held most loosely.", "At 600 K its phonons are strongly damped. Heat then also shifts their frequencies, which is left out, and can change the value by a third or more. The widths and the four-phonon share may be too high, and the conductivity too low, since the crystal has stiff bonds, with phonons up to 1867 cm⁻¹, and where such bonds swing, as in a molecular ion, this method can overstate four-phonon scattering. Hydrogen's zero-point motion is large, and its effect on the force constants is left out. In our test, r²SCAN gave LiH 1.5 times its measured conductivity, and NaH 3 times a pressed pellet's.", "A separate calculation of its harmonic spectrum, by frozen waves, found no imaginary mode at its own wavevectors."]}, "run_times": {"this_property": ["Drawing of randomly displaced supercells: 1 s on 4 vCPUs (Intel Xeon).", "r²SCAN+rVV10 single point, 76 runs: from 7 s (42 atoms, 2×2×2 k-mesh) to 21 s (70 atoms, 2×2×2 k-mesh) on 16 vCPUs (AMD EPYC), summing to 15 min.", "r²SCAN DFPT permittivity and Born charges with their ground state (14 atoms, 36 k-points, further k-points of its own for the field's response): 12 s on 16 vCPUs (AMD EPYC).", "phono3py and FourPhonon, phonon Boltzmann transport with three-phonon scattering and randomly sampled four-phonon processes, after a fit of force constants to given forces (14 atoms, 567 three-phonon q-points): 2.6 min on 16 vCPUs (AMD EPYC).", "Together these used 4.8 vCPU-hours."]}}